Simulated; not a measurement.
{"formula": "Rb2SeI2Cl4", "space_group": "I4/m", "property": "point defect", "of": {"defect": "interstitial Cl"}, "method": {"name": "r²SCAN+rVV10 supercell at one k-point, searched from several starting structures in PBEsol, corrected for its size, and set against HSE06's band edges", "program": "VASP 6.6.1, with our DFT code for the band edges and the permittivity, and pydefect 0.10.1 for the correction"}, "notes": ["Charges from +1 to −1 were calculated, in a supercell of 54 atoms whose images lie 12.6 Å apart. There, at one mean-value k-point, away from Γ, VASP relaxed nine defect structures with PBEsol, and then, with r²SCAN+rVV10, the best at each charge that the defect held. A relaxation stops, often at its first step in the second functional, once it is predicted to gain under 4 meV more in the first or 8 meV in the second, and that gain is counted. One that runs out of steps may have up to 50 meV left. The size correction (after Kumagai and Oba) uses a static permittivity of 8.0 to 11.1 by axis.", "Each charge's spin was chosen at a k-point that splits degenerate levels, and in PBEsol unless another came close there, so a higher one may be the true one. Only its likeliest places were calculated, so a lower one may have been missed. Only the nearest neighbours are listed, so longer bonds may be left out.", "The remaining notes are on the crystal's structure and ground state.", "The gap of a halide in r²SCAN+rVV10 is typically 25 to 35% too narrow, by our tests.", "With spin–orbit coupling a gap in r²SCAN+rVV10 is usually too narrow, so it needn't be nearer the real one than the gap without."], "caution": "Some of these results are doubtful; see the notes after them.", "values": {"stable_charges": null, "transition_levels": null, "formation_energy_with_fermi_level_at_valence_band_top_eV": null, "formation_energy_with_fermi_level_in_mid_gap_eV": null}, "structure": {"cell": {"a": 7.555, "c": 10.117}, "sites": [["Rb", "4d", 0, 0.5, 0.25], ["Se", "2a", 0, 0, 0], ["I", "4e", 0, 0, 0.2762], ["Cl", "8h", 0.2048, 0.2466, 0]], "relaxed_in": "r²SCAN+rVV10", "starting_structure": "a calculated one, made by putting other elements into a structure from the Materials Project or the Crystallography Open Database and relaxing it with the learned potential PET-OMat"}, "ground_state": {"method": "r²SCAN+rVV10", "program": "our DFT code", "energy_above_hull_meV_per_atom": 37, "magnetic_order": "none"}, "notes_on_the_results": {"notes": ["The band edges are HSE06's, by our DFT code, 2.0 eV apart. Aligned by the mean electrostatic potential, HSE06's valence-band top lies 0.18 eV below r²SCAN+rVV10's, and its conduction-band bottom 0.20 eV above r²SCAN+rVV10's, whose gap is 1.62 eV with the supercell's settings. These values leave out spin–orbit coupling, which narrows the ground state's gap by 0.18 eV. Unless it is said below, a deep level stays put while those edges move, so its depth changes by that edge's shift.", "The defect's levels aren't settled, since at a charge of −1 the whole cell rearranged. Started from the same rearrangement, the perfect supercell gains nothing that matters in PBEsol, so the rearrangement is the defect's own, and reaches too far for this cell.", "The study goes on without counting those runs of the defect, so none of the numbers below is settled. As the Fermi level rises through the gap, the defect's charge goes from +1 to 0. (+1/0) lies 1.11 eV above the valence-band top and 0.89 eV below the conduction-band bottom.", "At a charge of 0, with one unpaired electron and 47% of the atoms' spin on one Se, it has 1 I at 2.49 Å, and one I atom has moved 1.5 Å away from it. At a charge of +1, it has 1 I at 2.38 Å and 1 Cl at 2.86 Å, and one I atom has moved 1.2 Å away from it.", "Formation energy, not settled: 1.52 eV with the Fermi level in mid-gap (0.52 eV at the valence-band top and 1.63 eV at the conduction-band bottom), with a chemical potential, counted from the element at 0 K, of −0.88 eV for Cl, in equilibrium with solid RbCl from the Materials Project, solid SeI₃ from OQMD and solid Rb₂SeCl₆ from the Materials Project. By these energies the crystal can't form from Cl₂ and I₂ at 1000 K and 1 bar (−1.20 eV for Cl and −1.06 eV for I), so, of the growths that its competing phases allow, the one that needs the least of those gases is taken, whether or not it is the best. These energies put the crystal 37 meV per atom above its competing phases of other formulas, so it is taken as level with them, which narrows the chemical potentials' range or fixes them.", "At a charge of +1 and −1 at least one starting structure didn't settle, or rearranged the whole cell, and is left out.", "These further numbers aren't settled. Another state at a charge of −1 isn't counted, since the whole cell rearranged. If it is counted, then by r²SCAN+rVV10's own states, at +1, 0 and −1, (0/−1) lies 0.45 eV below the conduction-band bottom."], "on_the_method": {"known_error": "This sort of defect wasn't checked systematically, but donors' levels deeper than 0.1 eV were 0.4 eV from measured ones on average, and anion vacancies' 0.6 eV; formation energies were 0.5 eV off for Schottky and Frenkel pairs, nearly all in halides, and a like calculation of neutral oxygen vacancies was 0.8 eV off."}}, "run_times": {"this_property": ["Our DFT code, r²SCAN single point, 2 runs (9 atoms): 6 s (3×3×3 k-mesh) and 9 s (5×5×5 k-mesh) on 4 vCPUs (Intel Xeon).", "Our DFT code, r²SCAN single point with band energies, 3 runs (9 atoms): from 11 s (3×3×3 k-mesh, bands at 46 k-points) to 15 s (4×4×4 k-mesh, bands at 4 k-points) on 4 vCPUs (Intel Xeon), summing to 37 s.", "Our DFT code, HSE06 single point with band energies (9 atoms, 3×3×3 k-mesh, bands at 4 k-points): 43 s on 16 vCPUs (Intel Xeon).", "Our DFT code, r²SCAN DFPT Γ-point phonons, permittivity and Born charges with their ground state (9 atoms, 4×4×4 k-mesh, 6×6×6 k-mesh for the density and further k-points of its own for the field's response): 74 s on 16 vCPUs (Intel Xeon).", "pydefect, finite-size charge corrections, 10 runs: 1 to 3 s each on 4 vCPUs (AMD EPYC), summing to 21 s.", "Its runs, timed or not, include those on the perfect crystal, and any on an element, but not those behind its hull of competing phases."]}}